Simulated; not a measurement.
{"material": "amorphous SiO₂/largely crystalline HfO₂ with an oxide layer of 75% Ta and 25% Zr", "family": "dipole layers between amorphous silica and largely crystalline hafnia", "design": {"dopant": "Zr", "codopant": "Ta", "share": 75}, "added_cations_1e14_per_cm2": {"Ta": 5.44, "Zr": 1.81}, "method": "Learned potentials made this structure. NEP89 quenched the two films, and PET-MAD relaxed them, and then, with every mass set to 25 u, melted the middle of the stack at 5000 K, held it at 3200 K for 4.5 ps, cooled it to 1400 K in 9 ps and then to 100 K, and relaxed it. r²SCAN at 500 eV (PAW, Γ point, dipole correction) then relaxed it for up to 12 steps, towards 0.12 eV/Å. Atoms tagged 0 stayed where the potentials put them, and those tagged 2 moved as one body. The undoped stacks' and crystalline oxides' values were calculated beforehand in the DFT code, with the same PAW files. A threshold shift is the vacuum step of a blank, which is the same stack with a layer of HfO₂, less this stack's.", "check_against_measurements": "This method missed its check: for six elements, differences between mean shifts were 0.32 V off, where 0.25 was allowed and predicting no change gives 0.44. That supports a large change's direction, and not its size. The other quantities are unchecked. No measured shift was compared for Zr.", "limits": "There is no silicon channel, gate metal or fixed charge, and the layer was put at the interface by hand. The potentials have no explicit long-range electrostatics. PET-MAD's energies favour large dipoles more than r²SCAN's do, so it probably exaggerates differences between layers. The slab's free faces can set its gap. The melt's height is fixed by an assumed volume for each oxide, which the added thickness mostly repeats.", "note": "This is one small glass. Its step scatters from glass to glass by 0.6 to 1.2 V, depending on the layer, so only the mean of many is a prediction. A state's shares are as the DFT code divides it among the atoms, and another division would give other shares.", "zero_of_the_shifts": "The blank only adds HfO₂ to HfO₂, which should shift nothing, yet its vacuum step lies 0.26 ± 0.05 V from that of the stack with no layer, for an unknown cause. So the zero of these shifts is unsure by about that much, and those from the blank were mostly more negative than the measured ones. This layer's mean shift is negative from the blank and positive from the stack with no layer, so the calculation doesn't show which way it moves a threshold.", "threshold_shift_of_all_cells_V": {"mean": -0.092, "standard_error": 0.071, "cells": 126, "mean_from_the_stack_with_no_layer": 0.18}, "r2SCAN": {"vacuum_step_hafnia_less_silica_eV": -3.574, "slab_gap_eV": 2.714, "highest_filled_state_shares": {"Si": 0.03, "O": 0.95, "Hf": 0.0, "Ta": 0.03, "Zr": 0.0}, "lowest_empty_state_shares": {"Si": 0.0, "O": 0.4, "Hf": 0.6, "Ta": 0.0, "Zr": 0.0}, "threshold_shift_V": 1.432, "largest_force_left_eV_per_angstrom": 0.104, "dopants": {"Ta": {"effective_coordination_number": 4.87, "oxygen_bond_angstrom": 1.93, "share_of_its_oxygens_on_Si": 0.38, "share_of_its_oxygens_on_Hf": 0.21}, "Zr": {"effective_coordination_number": 4.55, "oxygen_bond_angstrom": 2.033, "share_of_its_oxygens_on_Si": 0.27, "share_of_its_oxygens_on_Hf": 0.36}}, "Si_O_Si_bridges": 39, "oxygens_on_one_Si": 19, "O_O_bonds": 0}, "structure_from_the_learned_potentials": {"cell_angstrom": [10.5, 10.5, 30.0], "elements": "Si Si O O O Si O Si Si O O Si O O Si O O O O O O Si O O Si Si Si Si O O O Si O O O O Si O Si O O O O O Si O O O Si O O Si O Si O O Si O O O Si O Si O O O O O Si O Si O Hf O Hf O O O O O O O O O Hf Hf Hf Hf O O O O O O O Hf Hf Hf O O O O O Hf Hf O O O O Hf O Hf O O O Hf O Hf Hf O Hf O O Hf O O O O Hf Hf Hf O Hf O O O O O Hf O Hf O O O Ta Zr Ta O O O O O O Zr O O Ta Ta O O O O O O O O O Ta Ta O O", "tags": "110100111011100001001011010000100110001000000011011111000101111100111011111111111121212121222112112221222221222212122122121212212121112121111222111111111111111111111111111", "positions_angstrom": [[9.374, 4.203, 20.193], [5.855, 7.702, 9.865], [6.332, 1.3, 5.378], [1.617, 5.134, 9.657], [5.314, 8.679, 8.585], [4.929, 1.329, 6.232], [5.684, 0.001, 12.051], [7.338, 3.821, 10.596], [0.681, 7.404, 11.467], [9.841, 3.925, 7.105], [7.235, 2.309, 11.233], [10.09, 9.708, 12.952], [8.993, 5.922, 17.021], [1.359, 10.039, 5.624], [8.41, 9.022, 7.572], [3.289, 8.158, 5.805], [5.456, 6.79, 6.601], [9.324, 3.795, 13.626], [3.045, 9.826, 7.817], [9.927, 9.384, 7.143], [4.03, 6.054, 10.311], [8.284, 3.799, 7.567], [3.195, 3.538, 10.662], [1.838, 7.612, 10.343], [10.483, 0.13, 6.27], [9.1, 9.57, 15.925], [7.74, 1.018, 6.152], [6.879, 6.454, 7.296], [4.402, 2.863, 6.312], [0.426, 1.409, 7.14], [0.924, 6.153, 12.454], [3.821, 6.833, 6.584], [3.861, 0.31, 5.541], [5.771, 4.117, 10.356], [7.029, 0.962, 14.085], [8.003, 7.577, 6.967], [0.567, 2.962, 7.531], [3.082, 6.84, 8.062], [1.523, 3.508, 10.358], [7.867, 2.301, 7.139], [8.279, 9.181, 9.164], [9.19, 0.723, 5.398], [6.716, 6.516, 8.915], [3.444, 5.372, 5.957], [4.472, 10.071, 8.591], [1.948, 3.514, 6.957], [0.375, 0.598, 13.134], [4.133, 0.118, 10.042], [2.856, 9.693, 6.187], [9.505, 0.572, 16.429], [7.85, 4.832, 11.807], [2.582, 6.414, 9.544], [7.084, 7.927, 10.933], [7.818, 4.403, 13.41], [8.104, 3.951, 9.158], [0.556, 2.949, 9.149], [3.469, 4.04, 6.907], [0.709, 8.658, 12.48], [7.447, 10.14, 6.934], [0.493, 3.854, 11.578], [4.286, 4.475, 9.98], [3.108, 10.075, 12.35], [7.972, 4.887, 16.298], [9.81, 8.539, 16.994], [3.98, 4.497, 8.412], [5.157, 0.792, 7.765], [9.729, 7.452, 10.705], [8.911, 9.672, 11.812], [4.398, 9.776, 11.406], [7.414, 4.981, 6.871], [8.538, 8.56, 10.66], [9.543, 9.237, 14.417], [7.51, 1.102, 20.418], [9.373, 7.874, 20.889], [9.345, 8.937, 19.164], [0.242, 4.61, 19.426], [0.657, 7.504, 18.92], [1.786, 5.337, 17.519], [7.584, 7.584, 18.953], [7.703, 10.1, 18.928], [2.481, 5.302, 20.378], [9.38, 2.738, 20.891], [2.374, 9.594, 24.614], [9.31, 0.199, 20.715], [2.371, 2.91, 23.088], [2.233, 3.72, 18.823], [5.871, 8.159, 23.094], [2.172, 8.99, 19.197], [4.122, 6.756, 22.608], [5.781, 5.34, 20.349], [9.373, 9.59, 24.618], [7.621, 9.278, 22.801], [2.371, 1.534, 24.56], [9.39, 5.426, 21.26], [3.838, 4.541, 15.272], [4.124, 0.245, 24.185], [5.974, 3.858, 18.901], [6.024, 8.926, 19.088], [2.372, 6.784, 24.563], [0.622, 9.277, 22.798], [0.625, 6.756, 22.607], [5.9, 7.829, 20.939], [0.622, 4.027, 22.795], [5.872, 2.911, 23.088], [7.623, 0.243, 24.186], [2.369, 4.342, 24.615], [7.62, 6.758, 22.607], [2.266, 2.609, 20.812], [4.121, 1.506, 22.604], [7.622, 5.494, 24.187], [0.624, 1.506, 22.602], [9.372, 2.91, 23.088], [7.978, 4.599, 19.483], [5.873, 4.339, 24.617], [2.472, 0.964, 14.877], [4.121, 5.494, 24.189], [7.623, 1.506, 22.603], [7.572, 6.413, 20.563], [0.623, 5.493, 24.186], [9.372, 6.781, 24.561], [0.635, 1.142, 20.438], [4.122, 4.028, 22.8], [4.905, 7.041, 16.582], [9.372, 8.16, 23.092], [2.319, 7.804, 20.977], [4.125, 9.28, 22.797], [9.372, 1.53, 24.557], [0.458, 5.619, 14.993], [2.373, 8.16, 23.091], [4.128, 1.452, 20.529], [0.623, 0.245, 24.184], [8.836, 3.477, 16.35], [4.1, 6.5, 20.456], [4.054, 7.946, 19.036], [5.871, 9.588, 24.622], [4.158, 5.04, 18.387], [9.373, 4.34, 24.615], [4.206, 2.665, 18.992], [9.297, 2.092, 17.554], [7.59, 2.198, 18.689], [0.722, 6.352, 20.58], [5.873, 1.528, 24.555], [7.623, 4.028, 22.798], [5.869, 6.779, 24.563], [6.076, 1.772, 12.702], [5.991, 0.15, 15.55], [2.186, 1.171, 12.818], [7.508, 9.483, 16.077], [2.577, 0.108, 20.359], [6.615, 4.587, 17.167], [5.223, 9.677, 17.397], [7.695, 5.368, 14.752], [0.486, 10.098, 19.083], [0.314, 6.577, 16.635], [1.77, 1.854, 11.197], [4.706, 8.253, 10.981], [0.554, 4.484, 13.335], [3.567, 5.69, 16.646], [2.463, 7.269, 16.08], [4.224, 2.01, 13.23], [5.648, 0.065, 20.299], [1.88, 3.201, 13.839], [6.522, 3.474, 13.533], [2.494, 2.901, 16.98], [4.973, 1.837, 16.033], [0.479, 2.246, 18.724], [5.977, 2.594, 20.894], [3.855, 8.661, 16.379], [3.34, 2.51, 15.349], [2.565, 9.596, 17.371], [4.529, 9.456, 14.865]]}, "structure_after_r2SCAN": {"cell_angstrom": [10.5, 10.5, 30.0], "elements": "Si Si O O O Si O Si Si O O Si O O Si O O O O O O Si O O Si Si Si Si O O O Si O O O O Si O Si O O O O O Si O O O Si O O Si O Si O O Si O O O Si O Si O O O O O Si O Si O Hf O Hf O O O O O O O O O Hf Hf Hf Hf O O O O O O O Hf Hf Hf O O O O O Hf Hf O O O O Hf O Hf O O O Hf O Hf Hf O Hf O O Hf O O O O Hf Hf Hf O Hf O O O O O Hf O Hf O O O Ta Zr Ta O O O O O O Zr O O Ta Ta O O O O O O O O O Ta Ta O O", "tags": "110100111011100001001011010000100110001000000011011111000101111100111011111111111121212121222112112221222221222212122122121212212121112121111222111111111111111111111111111", "positions_angstrom": [[9.313, 4.095, 20.036], [5.83, 7.695, 9.86], [6.332, 1.3, 5.378], [1.628, 5.159, 9.637], [5.314, 8.679, 8.585], [4.929, 1.329, 6.232], [5.661, 0.011, 12.081], [7.348, 3.835, 10.576], [0.693, 7.428, 11.428], [9.841, 3.925, 7.105], [7.396, 2.317, 11.233], [10.057, 9.692, 12.883], [8.984, 5.842, 16.992], [1.359, 10.039, 5.624], [8.41, 9.022, 7.572], [3.289, 8.158, 5.805], [5.456, 6.79, 6.601], [9.327, 3.795, 13.54], [3.045, 9.826, 7.817], [9.927, 9.384, 7.143], [4.076, 6.05, 10.297], [8.284, 3.799, 7.567], [3.168, 3.556, 10.673], [1.868, 7.618, 10.332], [10.483, 0.13, 6.27], [9.027, 9.456, 15.789], [7.74, 1.018, 6.152], [6.879, 6.454, 7.296], [4.402, 2.863, 6.312], [0.426, 1.409, 7.14], [0.941, 6.206, 12.458], [3.821, 6.833, 6.584], [3.861, 0.31, 5.541], [5.748, 3.993, 10.392], [7.143, 0.891, 14.033], [8.003, 7.577, 6.967], [0.567, 2.962, 7.531], [3.082, 6.84, 8.062], [1.508, 3.556, 10.321], [7.867, 2.301, 7.139], [8.279, 9.181, 9.164], [9.19, 0.723, 5.398], [6.716, 6.516, 8.915], [3.444, 5.372, 5.957], [4.472, 10.071, 8.591], [1.948, 3.514, 6.957], [0.273, 0.612, 13.153], [4.144, 0.145, 10.042], [2.856, 9.693, 6.187], [9.384, 0.465, 16.291], [7.796, 4.88, 11.778], [2.612, 6.422, 9.534], [7.064, 7.906, 10.934], [7.834, 4.42, 13.364], [8.104, 3.951, 9.158], [0.556, 2.949, 9.149], [3.469, 4.04, 6.907], [0.732, 8.729, 12.382], [7.447, 10.14, 6.934], [0.413, 3.923, 11.481], [4.29, 4.453, 9.976], [3.083, 10.172, 12.348], [7.962, 4.846, 16.215], [9.742, 8.465, 16.88], [3.98, 4.497, 8.412], [5.157, 0.792, 7.765], [9.722, 7.441, 10.708], [8.868, 9.668, 11.776], [4.364, 9.807, 11.408], [7.414, 4.981, 6.871], [8.514, 8.534, 10.636], [9.555, 9.111, 14.32], [7.479, 0.986, 20.198], [9.323, 7.755, 20.722], [9.301, 8.861, 19.003], [0.174, 4.488, 19.265], [0.573, 7.431, 18.775], [1.735, 5.358, 17.514], [7.539, 7.49, 18.774], [7.642, 9.998, 18.742], [2.414, 5.162, 20.261], [9.357, 2.616, 20.698], [2.331, 9.442, 24.421], [9.288, 0.093, 20.496], [2.329, 2.758, 22.896], [2.226, 3.686, 18.683], [5.829, 8.007, 22.902], [2.124, 8.863, 18.998], [4.08, 6.603, 22.416], [5.763, 5.212, 20.267], [9.331, 9.438, 24.426], [7.579, 9.125, 22.609], [2.329, 1.382, 24.368], [9.343, 5.299, 21.118], [4.012, 4.55, 14.893], [4.082, 0.092, 23.993], [5.908, 3.791, 18.765], [5.97, 8.816, 18.875], [2.33, 6.632, 24.371], [0.58, 9.125, 22.606], [0.582, 6.604, 22.415], [5.863, 7.708, 20.75], [0.579, 3.875, 22.603], [5.83, 2.759, 22.896], [7.581, 0.091, 23.994], [2.327, 4.19, 24.422], [7.578, 6.605, 22.415], [2.236, 2.482, 20.67], [4.078, 1.354, 22.412], [7.58, 5.342, 23.995], [0.582, 1.353, 22.41], [9.33, 2.758, 22.896], [7.916, 4.495, 19.343], [5.831, 4.186, 24.425], [2.504, 1.12, 14.868], [4.079, 5.342, 23.997], [7.581, 1.354, 22.411], [7.53, 6.32, 20.375], [0.58, 5.341, 23.994], [9.33, 6.629, 24.369], [0.637, 1.047, 20.212], [4.08, 3.876, 22.608], [4.842, 6.798, 16.508], [9.33, 8.008, 22.9], [2.26, 7.669, 20.783], [4.083, 9.128, 22.604], [9.33, 1.378, 24.364], [0.413, 5.496, 14.968], [2.331, 8.008, 22.899], [4.096, 1.329, 20.336], [0.581, 0.092, 23.992], [8.813, 3.428, 16.21], [4.067, 6.354, 20.209], [4.019, 7.877, 18.892], [5.829, 9.436, 24.43], [4.15, 5.036, 18.358], [9.33, 4.188, 24.423], [4.15, 2.575, 18.832], [9.318, 2.028, 17.358], [7.652, 2.098, 18.518], [0.665, 6.232, 20.395], [5.831, 1.376, 24.363], [7.58, 3.876, 22.606], [5.827, 6.627, 24.371], [6.242, 1.748, 12.651], [5.946, -0.05, 15.326], [2.047, 1.207, 12.806], [7.439, 9.286, 15.892], [2.553, 0.0, 20.131], [6.586, 4.502, 17.045], [5.153, 9.508, 17.165], [7.71, 5.399, 14.692], [0.464, 10.016, 18.876], [0.289, 6.526, 16.551], [1.689, 1.89, 11.195], [4.688, 8.287, 10.991], [0.558, 4.49, 13.234], [3.476, 5.411, 16.428], [2.473, 6.988, 15.771], [4.364, 2.07, 13.229], [5.592, -0.047, 20.082], [1.899, 3.196, 13.651], [6.587, 3.431, 13.554], [2.862, 3.347, 16.736], [5.09, 1.697, 15.939], [0.587, 2.155, 18.471], [5.944, 2.465, 20.705], [3.836, 8.384, 16.157], [3.65, 2.538, 15.059], [2.455, 9.252, 17.115], [4.497, 9.223, 14.654]]}, "run_times": ["melt and quench of 2 cells with the learned potential PET-MAD, 64 runs (171 atoms): 2,105 to 7,622 s each on 4 vCPUs (AMD EPYC, Intel Xeon).", "r²SCAN relaxation, 127 runs (171 atoms): 131 to 678 s each on 16 vCPUs (AMD EPYC, Intel Xeon).", "HSE06 single point, 4 runs (171 atoms): 549 to 724 s each on 16 vCPUs (AMD EPYC)."]}